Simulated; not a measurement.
{"formula": "Ca4LaO(BO3)3", "space_group": "Cm", "property": "Seebeck coefficient against doping and temperature", "of": {"carriers": "holes"}, "method": {"name": "Boltzmann equation at a constant relaxation time, on HSE06's bands with spin–orbit coupling, as our own script fitted them to its levels and r²SCAN's", "program": "The DFT code and BoltzTraP2 26.3.1", "known_error": "In our only tests with gaps over 1 eV in r²SCAN, on three oxides and TiCoSb, whose gaps reach 2.2 eV, it fell short of all 14 measured coefficients, typically by a third. Our checks add no k-points between the lines that a note describes, so a value can occasionally be off by several times what they show, above all where many bands cross near an edge, as in a supercell."}, "notes": ["Each mass is that of one parabolic band with as many holes and the same conductivity or Seebeck coefficient.", "The values without an axis are for grains of all orientations side by side. In so low a symmetry the axes are the conductivity's principal ones, which are found anew at each doping and temperature.", "While one sign of carrier conducts, the coefficient depends on how the relaxation time changes with energy, and not on its length. The second set of values has scattering in proportion to the density of states, which in doped crystals missed measurements by more, nearly always falling short, and sometimes had the wrong sign.", "The highest power factor is sought among the dopings of 10¹⁷ to 10²¹ per cm³ that give the coefficient the carriers' own sign, and leave the Fermi level within 0.5 eV of the gap.", "Doping only moves the Fermi level in the static crystal's bands, which is crude at 10²¹ per cm³. Phonon drag and polarons are left out, and whether the crystal can be so doped or so heated isn't calculated.", "The remaining notes are on the crystal's structure and ground state.", "The gap in r²SCAN is typically 20 to 30% too narrow, by our tests."], "values": {"net_doping_per_cm3": [1e+18, 1e+19, 1e+20, 1e+21], "seebeck_coefficient_microvolt_per_K": {"300 K": [598, 400, 210, 66], "600 K": [689, 490, 295, 115], "900 K": [744, 545, 348, 159]}, "seebeck_coefficient_with_scattering_by_density_of_states_microvolt_per_K": {"300 K": [544, 347, 158, 9], "600 K": [628, 430, 234, 51], "900 K": [685, 487, 289, 97]}, "seebeck_coefficient_by_axis_microvolt_per_K": {"best conducting": {"300 K": [598, 401, 211, 66], "600 K": [688, 489, 293, 112], "900 K": [738, 539, 342, 150]}, "second": {"300 K": [599, 402, 212, 69], "600 K": [691, 493, 297, 118], "900 K": [745, 546, 349, 159]}, "third": {"300 K": [591, 393, 202, 51], "600 K": [684, 486, 291, 122], "900 K": [760, 561, 365, 187]}}, "conductivity_over_relaxation_time_1e18_per_ohm_m_s": {"300 K": [0.013, 0.13, 1.2, 9.3], "600 K": [0.0091, 0.091, 0.88, 6.6], "900 K": [0.0058, 0.057, 0.56, 4.5]}, "conductivity_over_relaxation_time_by_axis_1e18_per_ohm_m_s": {"best conducting": {"300 K": [0.017, 0.17, 1.6, 13], "600 K": [0.012, 0.12, 1.2, 8.8], "900 K": [0.0076, 0.076, 0.74, 5.9]}, "second": {"300 K": [0.016, 0.16, 1.5, 12], "600 K": [0.011, 0.11, 1.1, 8.5], "900 K": [0.0073, 0.073, 0.71, 5.7]}, "third": {"300 K": [0.0054, 0.054, 0.52, 3.4], "600 K": [0.0037, 0.036, 0.35, 2.5], "900 K": [0.0024, 0.024, 0.23, 1.9]}}, "fermi_level_below_the_valence_band_top_eV": {"300 K": [-0.12, -0.06, 0.01, 0.13], "600 K": [-0.3, -0.18, -0.06, 0.09], "900 K": [-0.52, -0.34, -0.16, 0.04]}, "conductivity_mass_in_electron_masses": {"300 K": [2.2, 2.2, 2.3, 3.0], "600 K": [3.1, 3.1, 3.2, 4.3], "900 K": [4.9, 4.9, 5.0, 6.3]}, "seebeck_mass_in_electron_masses": {"300 K": [2.2, 2.2, 2.3, 2.2], "600 K": [2.3, 2.3, 2.3, 2.1], "900 K": [2.3, 2.3, 2.3, 2.2]}, "highest_power_factor_over_relaxation_time_1e10_W_per_m_K2_s": {"300 K": 6.0, "600 K": 11, "900 K": 12}, "doping_at_that_power_factor_per_cm3": {"300 K": 2e+20, "600 K": 4e+20, "900 K": 7e+20}, "seebeck_coefficient_at_that_power_factor_microvolt_per_K": {"300 K": 148, "600 K": 177, "900 K": 189}, "gap_of_these_bands_eV": 6.06}, "structure": {"cell": {"a": 8.147, "b": 16.047, "c": 3.628, "beta": 101.4}, "sites": [["Ca", "4b", 0, 0.1144, 0], ["Ca", "4b", 0.1287, 0.3186, 0.3381], ["La", "2a", 0.3532, 0, 0.6652], ["B", "2a", 0.7412, 0, 0.3764], ["B", "4b", 0.3128, 0.1958, 0.7578], ["O", "2a", 0.1734, 0, 0.0818], ["O", "2a", 0.5683, 0, 0.279], ["O", "4b", 0.1601, 0.1687, 0.5588], ["O", "4b", 0.322, 0.2707, 0.9453], ["O", "4b", 0.326, 0.4252, 0.4247], ["O", "4b", 0.4554, 0.1485, 0.7631]], "relaxed_in": "r²SCAN", "starting_structure": "a measured one from the Crystallography Open Database"}, "ground_state": {"method": "r²SCAN", "program": "dft", "energy_above_hull_meV_per_atom": 1, "magnetic_order": "none"}, "notes_on_the_results": {"notes": ["The bands are r²SCAN's, corrected by a fit to HSE06's own levels at 51 k-points. Near the edges the fit misses a point that is left out of it by about 14 meV, on average.", "The bands have a gap of 6.06 eV, against a gap of 4.95 eV in r²SCAN with spin–orbit coupling. HSE06 places f bands only roughly, so these results would be unreliable if the narrow f bands of La lay near a band edge, which this calculation doesn't tell.", "Within 0.3 eV of their top, the valence bands have maxima at Γ (one valley) and at a point near k = (0.43, 0, −0.48) (2 valleys, with one spin, 0.27 eV lower). Here k is in the reciprocal axes of the conventional cell. Valleys with a barrier of under 15 meV between them count as one. Where the coupling parts the spins, a valley that is named for a point may lie beside it. Where two bands cross, the interpolation can make the crossing look like a valley.", "The sums count the calculated bands' states within 1.2 eV of the band edges, with BoltzTraP2's limit on the Fermi function's argument (fd._FD_XMAX) set to 60. For the second set, our script finds the mean squared velocity at each energy in bins of 0.005 meV, on up to eight randomly shifted k-meshes.", "BoltzTraP2 interpolated the bands from 479 k-points that symmetry leaves distinct, and misses further points near the edges by about 1 meV. The crystal's lattice planes lie up to 8.0 Å apart, so each k-point near a band edge was put on a line of 16 across the zone, at right angles to those planes. As a check, the sums were repeated with lines of half as many, and with a Fourier series that is smoother from one line to the next, each time with other random shifts. That changes the given tables of Seebeck coefficients and conductivities by 1% or less, with a coefficient's size taken as at least 86 μV/K and at most 500."]}, "run_times": {"this_property": ["r²SCAN+SOC single point with band energies, 9 runs (18 atoms, 48 k-points): from 20 s (bands at 5 k-points) to 5.3 min (bands at 111 k-points) on 16 vCPUs, summing to 13 min.", "Gaussian-process model of a hybrid's correction to the bands, 4 runs: 2 to 4 s each on 4 vCPUs (AMD EPYC), summing to 11 s.", "HSE06+SOC single point with band energies, 3 runs (18 atoms, 20 k-points, light settings): from 4.1 min (bands at 12 k-points) to 5.0 min (bands at 18 k-points) on 16 vCPUs (AMD EPYC), summing to 14 min.", "BoltzTraP2, band interpolation and Boltzmann transport, 3 runs (18 atoms, 22 bands): from 41 s to 41 s (both of those: 479 irreducible k-points) on 4 vCPUs (Intel Xeon), summing to 2.0 min.", "BoltzTraP2, band interpolation and search for valleys (18 atoms, 22 bands, 152 irreducible k-points): 4 s on 4 vCPUs (Intel Xeon).", "Together these used 7.4 vCPU-hours."]}}